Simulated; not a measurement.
{"formula": "MoS2", "space_group": "P6_3/mmc", "property": "a dopant's or impurity's charge states, levels and formation energy", "of": {"defect": "Bi on Mo's site"}, "series": ["Guests on Mo's site in MoS2 (P6_3/mmc)", "Bi on Mo's site in different crystals"], "results": {"r²SCAN+rVV10": {"method": {"name": "r²SCAN+rVV10 supercell at one k-point, searched from several starting structures in PBEsol, corrected for its size, and set against HSE06's band edges, with the energies of the states that are stable or nearly so from a larger supercell of 114 atoms at four k-points", "program": "VASP 6.6.1 for the supercells and the alignment of the band edges, and our DFT code for the host's permittivities, gap in HSE06 and competing phases, with our own scripts for the search, the relaxations and the size correction", "known_error": "As it's run here, 16 levels of single donors were 0.12 eV from measured ones on average, or 39% of their mean depth. It gave no value for 4 more, which may be the harder ones. The tests of the method as it's run here weren't blind: the calculation, and our rules for which values count, were refined after results on those cases had been seen, though nothing was fitted to them. With earlier builds and no larger supercell, a blind test missed our pass mark on 20 donors, whose depths were 0.15 eV from measured ones on average (75% of the mean depth). Formation energies were checked only for 8 interstitial 3d metals in Si, and were 0.43 eV (16%) from measured ones on average, and mostly too low.", "formation_energies": "They are VASP's, all lowered by 0.04 eV, which is our DFT code's difference from it on single points at a charge of −1, each with its own elements. That is because VASP's PAW files here are lighter."}, "values": {"host_band_gap_in_HSE06_eV": 1.48, "stable_charges": [0, -1, -2], "transition_levels": [{"charges": "0/-1", "above_valence_band_eV": 0.3, "below_conduction_band_eV": 1.18}, {"charges": "-1/-2", "above_valence_band_eV": 1.14, "below_conduction_band_eV": 0.33}], "formation_energy_with_fermi_level_at_valence_band_top_eV": {"+1": 4.57, "0": 4.54, "-1": 4.84, "-2": 5.99, "-3": 7.52}, "formation_energy_with_fermi_level_in_mid_gap_eV": 4.11, "growth_for_these_energies": {"favours_the_defect": "most", "chemical_potentials_from_elements_at_0_K_eV": {"Bi": -1.13, "Mo": -2.97}, "in_equilibrium_with": ["elemental S", "solid Bi₂S₃ from the Materials Project"]}, "unpaired_electrons": {"0": 1, "-1": null, "-2": 1}, "capture_of_a_carrier": {"check_of_the_relaxation_energy": {"method": "r²SCAN+rVV10 in VASP, on its own structures, corrected for each cell's size", "in_the_first_supercell_at_one_k_point_eV": 0.06, "in_114_atoms_with_four_k_points_eV": 0.06}, "charge_before": -2, "captures": "hole", "zero_phonon_line_eV": 1.14, "relaxation_energy_eV": 0.06, "mean_phonon_energy_meV": null, "huang_rhys_factor": null, "classical_barrier_to_nonradiative_capture_eV": null, "emission_peak_if_radiative_eV": 1.08, "emission_width_at_300_K_eV": 0.13}}, "bader_charges": {"method": "Bader's partition of r²SCAN+rVV10's density in our DFT code, on VASP's structures and spins, in units of e. They are usually much smaller than formal charges.", "by_the_cell's_charge": {"0": {"guest": 1.31, "atom_that_it_replaces": 1.32, "nearest_neighbours": [{"element": "S", "count": 6, "mean_charge": -0.66, "in_the_perfect_crystal": -0.66}]}, "−1": {"guest": 1.28, "atom_that_it_replaces": 1.32, "nearest_neighbours": [{"element": "Mo", "count": 2, "mean_charge": 1.28, "in_the_perfect_crystal": 1.32}, {"element": "S", "count": 6, "mean_charge": -0.7, "in_the_perfect_crystal": -0.66}]}, "−2": {"guest": 1.25, "atom_that_it_replaces": 1.32, "nearest_neighbours": [{"element": "Mo", "count": 1, "mean_charge": 1.26, "in_the_perfect_crystal": 1.32}, {"element": "S", "count": 6, "mean_charge": -0.75, "in_the_perfect_crystal": -0.66}]}}}, "second_code": {"method": "Our DFT code repeated the stable states in r²SCAN+rVV10 as single points on VASP's structures and spins, with its own PAW files and its own energies of the elements. It then searched each for a lower electronic state, with the spin free and the atoms held. The structures, the band edges, any change in a larger supercell and any hydrogen-like estimate are taken from the first calculation, so those aren't checked.", "levels_above_valence_band": {"(0/−1)": {"VASP_eV": 0.3, "dft_eV": 0.3, "difference_as_percent_of_the_gap": -0.3}, "(−1/−2)": {"VASP_eV": 1.14, "dft_eV": 1.14, "difference_as_percent_of_the_gap": -0.5}}, "formation_energy_from_the_elements_in_mid_gap": {"VASP_eV": 6.0, "dft_eV": 5.95, "difference_as_percent": -0.8}, "search_by_charge": {"0": "It found no state more than 0.05 eV lower.", "−1": "It found no state more than 0.05 eV lower.", "−2": "It found no state more than 0.05 eV lower."}}, "g0w0": {"method": "Our DFT code ran G₀W₀ from r²SCAN, without spin–orbit coupling, on the host's own cell, with a k-mesh of 5×5×2, and on the defect's closed shells, with the supercell's 54 sites and one k-point. A closed shell's quasiparticle gives the level with the atoms held, and our own code corrects that for the cell's size, taking its charge as a point. It also adds the change that treating the layers as dielectric slabs makes to r²SCAN+rVV10's level in that cell. VASP's energy of the relaxation that follows is added where an electron leaves, and subtracted where one arrives. A level that takes several electrons at once is the mean of its steps. These levels weren't converged in the cell's size or checked against measurements, and a d or f level can depend strongly on the functional from which G₀W₀ starts.", "host's_gap_eV": 1.41, "levels": {"(0/−1)": {"r²SCAN+rVV10's_level_as_percent_of_HSE06's_gap": 21, "G₀W₀'s_level_above_its_valence_band_eV": 0.28, "as_percent_of_its_gap": 20, "steps": [{"from_charge": -1, "to_charge": 0, "G₀W₀'s_level_with_the_atoms_held_eV": 0.4, "r²SCAN+rVV10's_relaxation_energy_eV": 0.02, "change_in_a_larger_supercell_eV": -0.14}]}, "(−1/−2)": {"r²SCAN+rVV10's_level_as_percent_of_HSE06's_gap": 77, "G₀W₀'s_level_above_its_valence_band_eV": 1.11, "as_percent_of_its_gap": 79, "steps": [{"from_charge": -1, "to_charge": -2, "G₀W₀'s_level_with_the_atoms_held_eV": 1.08, "r²SCAN+rVV10's_relaxation_energy_eV": 0.05, "change_in_a_larger_supercell_eV": 0.08}]}}}}, "HSE06": {"method": {"name": "HSE06 supercell at one k-point, with the atoms relaxed from where r²SCAN+rVV10 left them after a search in PBEsol, and corrected for its size, with r²SCAN+rVV10's changes of energy in a larger supercell of 114 atoms at four k-points", "program": "Our DFT code, after the semilocal runs in VASP 6.6.1, with our own scripts for the search, the relaxations and the size correction", "known_error": "As it's run here, 19 levels of single donors were 0.10 eV from measured ones on average, or 32% of their mean depth. It gave no value for 1 more, which may be the harder ones. The tests of the method as it's run here weren't blind: the calculation, and our rules for which values count, were refined after results on those cases had been seen, though nothing was fitted to them. With an earlier build of VASP, no larger supercell and the atoms held, a blind test missed our pass mark on 20 donors, whose depths were 0.13 eV from measured ones on average (59% of the mean depth)."}, "values": {"host_band_gap_eV": 1.35, "stable_charges": [0, -1, -2], "transition_levels": [{"charges": "0/-1", "above_valence_band_eV": 0.15, "below_conduction_band_eV": 1.19}, {"charges": "-1/-2", "above_valence_band_eV": 1.05, "below_conduction_band_eV": 0.3}], "capture_of_a_carrier": {"check_of_the_relaxation_energy": {"method": "r²SCAN+rVV10 in VASP, on its own structures, corrected for each cell's size", "in_the_first_supercell_at_one_k_point_eV": 0.06, "in_114_atoms_with_four_k_points_eV": 0.06}, "charge_before": -2, "captures": "hole", "zero_phonon_line_eV": 1.05, "relaxation_energy_eV": 0.07, "mean_phonon_energy_meV": null, "huang_rhys_factor": null, "classical_barrier_to_nonradiative_capture_eV": null, "emission_peak_if_radiative_eV": 0.97, "emission_width_at_300_K_eV": 0.15}}}, "DD-RSH-CAM": {"method": {"name": "DD-RSH-CAM supercell at one k-point, with the atoms relaxed from where r²SCAN+rVV10 left them after a search in PBEsol, and corrected for its size, with r²SCAN+rVV10's changes of energy in a larger supercell of 114 atoms at four k-points", "program": "Our DFT code, after the semilocal runs in VASP 6.6.1, with our own scripts for the search, the relaxations and the size correction", "known_error": "As it's run here, 20 levels of single donors were 0.15 eV from measured ones on average, or 50% of their mean depth, and mostly too deep. The tests of the method as it's run here weren't blind: the calculation, and our rules for which values count, were refined after results on those cases had been seen, though nothing was fitted to them. With an earlier build of VASP, no larger supercell and the atoms held, a blind test missed our pass mark on 17 donors, whose depths were 0.19 eV from measured ones on average (79% of the mean depth)."}, "values": {"host_band_gap_eV": 1.38, "stable_charges": [0, -1, -2], "transition_levels": [{"charges": "0/-1", "above_valence_band_eV": 0.19, "below_conduction_band_eV": 1.18}, {"charges": "-1/-2", "above_valence_band_eV": 1.07, "below_conduction_band_eV": 0.31}], "capture_of_a_carrier": {"check_of_the_relaxation_energy": {"method": "r²SCAN+rVV10 in VASP, on its own structures, corrected for each cell's size", "in_the_first_supercell_at_one_k_point_eV": 0.06, "in_114_atoms_with_four_k_points_eV": 0.06}, "charge_before": -2, "captures": "hole", "zero_phonon_line_eV": 1.07, "relaxation_energy_eV": 0.07, "mean_phonon_energy_meV": null, "huang_rhys_factor": null, "classical_barrier_to_nonradiative_capture_eV": null, "emission_peak_if_radiative_eV": 1.0, "emission_width_at_300_K_eV": 0.14}}}}, "agreement": "The functionals r²SCAN+rVV10, HSE06 and DD-RSH-CAM agree that this defect can turn negative (an acceptor level), and that it is stable at a charge of 0, −1 and −2. A level counts here however deep it is, and needn't dope the crystal. Of the levels that can be compared, (0/−1) differs most: r²SCAN+rVV10, HSE06 and DD-RSH-CAM put it 20%, 11% and 14% of the way up their gaps, and differ by 9% of the gap. These results aren't independent: the hybrids start from r²SCAN+rVV10's structures and spins, or from each other's, and try no other charge, and r²SCAN+rVV10 takes HSE06's band edges.", "formation_energy_from_the_elements_in_mid_gap": {"about": "The guest comes from its element at 0 K, and any atom that it replaces returns to its own, so no compound limits their chemical potentials. The Fermi level is in the middle of HSE06's gap, and each method has its own lowest charge there. The elements have r²SCAN's structures and magnetic orders in each method, but for weak moments and moves worth under 0.05 eV, and any change that r²SCAN found in a larger supercell is added in each. Unless it's noted otherwise, the r²SCAN and rev-vdW-DF2 values are VASP's, shifted by our DFT code's difference from it on single points in r²SCAN. The HSE06 value comes from the same code and supercells as its levels, with no dispersion forces. The rev-vdW-DF2 value comes from single points in VASP on r²SCAN's structures and spins, at each charge within 0.5 eV of the lowest in r²SCAN. HSE06's and rev-vdW-DF2's formation energies haven't been checked against measurements. HSE06's value rests on elemental Mo, and a hybrid is poorly suited to a metal with partly filled d bands.", "r²SCAN+rVV10": {"program": "VASP, shifted towards our DFT code", "charge": -1, "energy_eV": 5.95}, "HSE06": {"program": "our DFT code", "charge": -1, "energy_eV": 6.11, "by_charge_with_fermi_level_at_valence_band_top_eV": {"0": 6.62, "−1": 6.78, "−2": 7.83}}, "rev-vdW-DF2": {"program": "VASP, shifted towards our DFT code", "charge": -1, "energy_eV": 5.58}, "agreement": {"on_the_sign": "they agree", "spread_eV": 0.53, "spread_as_percent_of_the_mean_size": 9}}, "explaining_quantities": {"about": "These are for the first supercell, and the charges that came out stable, except those whose energy is only an estimate. Each functional relaxes from the last one's structure, and stops once it's predicted to gain under 8 meV more (16 in r²SCAN, after its first step), so distances may be a few hundredths of an Å off its own minimum, or still the last one's. One k-point can split bonds that should be equal, by as much as 6% for a soft centre in a narrow gap, and so a splitting of that size doesn't show a real distortion. A guest's move off its site may be false too. Orbitals are Kohn–Sham ones at the supercell's one k-point, which misses the band edges, and count from that functional's own valence-band top with no correction for the cell's charge, so they aren't transition levels. The nearest atoms needn't all be bonded.", "host_band_edges_on_r²SCAN+rVV10's_structure_with_the_mean_potentials_aligned": {"r²SCAN+rVV10": {"valence_band_top_eV": 0.0, "conduction_band_bottom_eV": 1.02}, "HSE06": {"valence_band_top_eV": -0.29, "conduction_band_bottom_eV": 1.19}}, "host_static_permittivity_in_r²SCAN_principal_values": [5.8, 14.8, 14.8], "r²SCAN+rVV10": {"moments_and_shares": "within VASP's atomic spheres", "nearest_atoms_of_the_replaced_atom_Å": {"S": [2.4, 2.4, 2.4, 2.4, 2.4, 2.41]}, "by_charge": {"0": {"nearest_atoms_Å": {"S": [2.59, 2.6, 2.6, 2.61, 2.65, 2.66], "Mo": [3.18, 3.18]}, "guest_off_its_site_Å": 0.07, "largest_move_of_a_host_atom_Å": 0.25, "the_cell's_moment_μB": 1, "moment_on_the_guest_μB": 0.02, "highest_filled_orbital": {"eV": -0.18, "percent_on_the_guest": 5}, "lowest_empty_orbital": {"eV": 0.09, "percent_on_the_guest": 5}}, "-1": {"is_settled": false, "nearest_atoms_Å": {"S": [2.61, 2.61, 2.62, 2.62, 2.66, 2.66], "Mo": [3.17, 3.17, 3.25]}, "guest_off_its_site_Å": 0.09, "largest_move_of_a_host_atom_Å": 0.26, "the_cell's_moment_μB": 0, "highest_filled_orbital": {"eV": 0.27, "percent_on_the_guest": 5}, "lowest_empty_orbital": {"eV": 0.65, "percent_on_the_guest": 5}}, "-2": {"nearest_atoms_Å": {"S": [2.64, 2.64, 2.65, 2.65, 2.66, 2.67], "Mo": [3.21, 3.23, 3.23, 3.26, 3.27, 3.28]}, "guest_off_its_site_Å": 0.03, "largest_move_of_a_host_atom_Å": 0.26, "the_cell's_moment_μB": 1, "moment_on_the_guest_μB": 0.01, "highest_filled_orbital": {"eV": 0.71, "percent_on_the_guest": 4}, "lowest_empty_orbital": {"eV": 0.92, "percent_on_the_guest": 4}}}}, "HSE06": {"moments_and_shares": "Hirshfeld's and Voronoi's, in our DFT code", "nearest_atoms_of_the_replaced_atom_Å": {"S": [2.39, 2.39, 2.39, 2.39, 2.39, 2.39]}, "by_charge": {"0": {"nearest_atoms_Å": {"S": [2.58, 2.58, 2.58, 2.59, 2.64, 2.64], "Mo": [3.18, 3.18]}, "guest_off_its_site_Å": 0.08, "largest_move_of_a_host_atom_Å": 0.25, "the_cell's_moment_μB": 1, "moment_on_the_guest_μB": 0.04, "highest_filled_orbital": {"eV": -0.26, "percent_on_the_guest": 4}, "lowest_empty_orbital": {"eV": 0.46, "percent_on_the_guest": 5}}, "-1": {"nearest_atoms_Å": {"S": [2.59, 2.59, 2.6, 2.6, 2.64, 2.64], "Mo": [3.17, 3.18]}, "guest_off_its_site_Å": 0.1, "largest_move_of_a_host_atom_Å": 0.26, "the_cell's_moment_μB": 0, "highest_filled_orbital": {"eV": 0.26, "percent_on_the_guest": 5}, "lowest_empty_orbital": {"eV": 1.1, "percent_on_the_guest": 6}}, "-2": {"nearest_atoms_Å": {"S": [2.62, 2.62, 2.63, 2.63, 2.65, 2.65], "Mo": [3.22, 3.23, 3.24, 3.27, 3.28]}, "guest_off_its_site_Å": 0.03, "largest_move_of_a_host_atom_Å": 0.27, "the_cell's_moment_μB": 1, "moment_on_the_guest_μB": 0.05, "highest_filled_orbital": {"eV": 0.84, "percent_on_the_guest": 5}, "lowest_empty_orbital": {"eV": 1.42, "percent_on_the_guest": 5}}}}, "DD-RSH-CAM": {"moments_and_shares": "Hirshfeld's and Voronoi's, in our DFT code", "nearest_atoms_of_the_replaced_atom_Å": {"S": [2.39, 2.39, 2.39, 2.39, 2.39, 2.39]}, "by_charge": {"0": {"nearest_atoms_Å": {"S": [2.58, 2.58, 2.59, 2.59, 2.64, 2.64], "Mo": [3.18, 3.18]}, "guest_off_its_site_Å": 0.08, "largest_move_of_a_host_atom_Å": 0.25, "the_cell's_moment_μB": 1, "moment_on_the_guest_μB": 0.04, "highest_filled_orbital": {"eV": -0.21, "percent_on_the_guest": 4}, "lowest_empty_orbital": {"eV": 0.51, "percent_on_the_guest": 6}}, "-1": {"nearest_atoms_Å": {"S": [2.59, 2.59, 2.6, 2.6, 2.64, 2.64], "Mo": [3.17, 3.18]}, "guest_off_its_site_Å": 0.09, "largest_move_of_a_host_atom_Å": 0.26, "the_cell's_moment_μB": 0, "highest_filled_orbital": {"eV": 0.28, "percent_on_the_guest": 5}, "lowest_empty_orbital": {"eV": 1.12, "percent_on_the_guest": 6}}, "-2": {"nearest_atoms_Å": {"S": [2.62, 2.63, 2.63, 2.64, 2.65, 2.65], "Mo": [3.22, 3.24, 3.24, 3.27, 3.28]}, "guest_off_its_site_Å": 0.03, "largest_move_of_a_host_atom_Å": 0.27, "the_cell's_moment_μB": 1, "moment_on_the_guest_μB": 0.05, "highest_filled_orbital": {"eV": 0.82, "percent_on_the_guest": 5}, "lowest_empty_orbital": {"eV": 1.42, "percent_on_the_guest": 5}}}}}, "structure": {"host": {"relaxed_in": "r²SCAN+rVV10", "relaxed_by": "our DFT code", "cell": {"a": 3.173, "c": 12.436}, "sites": [["Mo", "2c", "1/3", "2/3", 0.25], ["S", "4f", "1/3", "2/3", 0.6249]], "starting_structure": "a measured one from the Crystallography Open Database"}, "defect_in_r²SCAN+rVV10": {"supercell_vectors_Å": [[9.52, 0.0, 0.0], [4.76, 8.244, 0.0], [0.0, 0.0, 12.436]], "the_16_nearest_atoms_from_the_guest_by_charge_Å": {"0": [["S", -0.09, 2.03, 1.62], ["S", -0.09, 2.02, -1.63], ["S", 1.72, -1.1, 1.62], ["S", 1.71, -1.1, -1.64], ["S", -1.83, -1.07, 1.6], ["S", -1.82, -1.06, -1.62], ["Mo", 3.18, -0.05, -0.01], ["Mo", 1.55, 2.78, -0.01], ["Mo", -1.65, 2.81, -0.01], ["Mo", 1.62, -2.84, -0.01], ["Mo", -3.32, -0.07, -0.01], ["Mo", -1.73, -2.85, -0.01], ["S", 3.12, 1.8, 1.53], ["S", 3.12, 1.8, -1.55], ["S", -0.05, -3.68, 1.52], ["S", -3.22, 1.79, 1.52]], "-1, not settled": [["S", -0.1, 2.03, 1.64], ["S", -0.1, 2.03, -1.64], ["S", 1.71, -1.12, 1.63], ["S", 1.71, -1.11, -1.64], ["S", -1.84, -1.07, 1.6], ["S", -1.84, -1.07, -1.6], ["Mo", 1.52, 2.78, 0.0], ["Mo", 3.17, -0.08, 0.0], ["Mo", -1.66, 2.8, 0.0], ["Mo", 1.59, -2.85, 0.0], ["Mo", -3.33, -0.08, 0.0], ["Mo", -1.73, -2.85, 0.0], ["S", 3.09, 1.78, 1.54], ["S", 3.09, 1.78, -1.54], ["S", -3.24, 1.79, 1.53], ["S", -3.24, 1.79, -1.53]], "-2": [["S", -0.03, 2.05, 1.66], ["S", -0.03, 2.05, -1.66], ["S", 1.77, -1.08, 1.65], ["S", 1.77, -1.07, -1.66], ["S", -1.8, -1.06, 1.65], ["S", -1.8, -1.06, -1.66], ["Mo", 1.57, 2.8, 0.0], ["Mo", -1.6, 2.8, -0.01], ["Mo", 3.23, -0.06, 0.0], ["Mo", 1.64, -2.82, 0.0], ["Mo", -3.26, -0.05, -0.01], ["Mo", -1.66, -2.83, 0.0], ["S", 3.14, 1.8, 1.53], ["S", 3.14, 1.8, -1.54], ["S", -3.18, 1.81, 1.53], ["S", -3.18, 1.81, -1.54]]}}}, "notes": {"on all the methods": ["Charges from +1 to −3 were calculated, in a supercell of 54 atoms whose images lie 9.5 Å apart. There, at one mean-value k-point, away from Γ, VASP relaxed 41 defect structures with PBEsol, and then, with r²SCAN+rVV10, the best at each charge that the defect held. A relaxation stops, often at its first step in the second functional, once it is predicted to gain under 4 meV more in the first or 8 meV in the second (16 after its first step), and that gain is counted. One that runs out of steps may have up to 50 meV left. The size correction (after Kumagai and Oba) uses a static permittivity of 5.8 to 14.8 by axis. That correction takes the crystal as uniform, and served for the search's comparisons of sites, structures and spins in PBEsol and r²SCAN+rVV10, and for relaxation energies. For the formation energies and levels it was then replaced, in each functional and supercell, by a like correction for a Gaussian charge in a stack of dielectric slabs, one for each layer, with 0.7 Å of vacuum between them and the same overall permittivities. That includes a dipole across the nearest gap between layers, whose size was matched to the far atoms' potentials. None of the tests against measurements used the slabs. Of the structures in PBEsol, 20 began from random distortions, at charges of +1, 0, −1, −2 and −3. Where PBEsol left other forms near the best there, the lowest few were relaxed in r²SCAN+rVV10 too. That stage found no clearly lower state that is counted.", "At a charge of −1 the larger supercell changed the energy by far more than is usual, so the two cells may have relaxed to different structures, and the energies and levels there are less sure.", "Only the nearest neighbours are listed, so longer bonds may be left out.", "Every value leaves out spin–orbit coupling, which in r²SCAN+rVV10 hardly changes the host's gap.", "The host was relaxed with its symmetry kept. On a coarser k-mesh that both codes took, VASP's gap with the supercell's PAW files differs from our DFT code's in HSE06 by +0.013 eV (+0.9%), and in DD-RSH-CAM by +0.011 eV (+0.7%).", "DD-RSH-CAM's share of exact exchange comes from the electronic permittivity in r²SCAN, and wasn't made self-consistent. Fitted to the screening in the random-phase approximation on r²SCAN's bands, its inverse range is 1.39 Å⁻¹.", "The search can still miss a lower structure. In 91 settled defects of a random sample, twelve further random starting structures at each charge that they held lowered the least energy at some Fermi level by over 0.1 eV in 11, in r²SCAN's first supercell. The median of those falls was 0.4 eV (17% of the gap), and the largest 1.9 eV. Counting unstable charges too, 27 of 424 states fell by over 0.1 eV. This record's values include no such further random structures.", "To scale any error here, 0.1 eV is 6.8% of this crystal's gap in HSE06. The tests and other runs of ours that the methods' notes cite mostly used earlier builds of the programs."], "on r²SCAN+rVV10": ["Aligned by the mean electrostatic potential, HSE06's valence-band top lies 0.29 eV below r²SCAN+rVV10's, and its conduction-band bottom 0.17 eV above r²SCAN+rVV10's, whose gap is 1.02 eV with the supercell's settings. Unless it is said below, a deep level stays put while those edges move, so its depth changes by that edge's shift.", "With r²SCAN+rVV10, VASP also relaxed the states that are stable or nearly so in a larger supercell, of 114 atoms whose images lie 13.8 Å apart, and corrected them likewise. That changed their energies by −0.41 eV at 0, −0.55 eV at −1, −0.47 eV at −2 and −0.46 eV at −3. In that cell they and the perfect crystal were last relaxed with four k-points in place of one, which by itself changed their energies by up to 0.01 eV. One more state was run in that cell, but at a charge of +1, a filled level lies too near an empty one there to be sure that it holds its electrons, so its energy is less sure. The results include those changes, while the structures and the relaxation that follows a capture are the first cell's. Any other charge takes the change of the nearest one that was repeated. Counting from the valence-band top, the first cell alone gave (0/−1) at 0.45 eV; (−1/−2) at 1.06 eV. A still larger cell might move (0/−1) and the formation energy by up to as much again, either way.", "No positive state was found to be stable in the gap (though the crossing (+1/0) lies only 0.02 eV inside the valence band).", "At a charge of 0, with one unpaired electron and 77% of the atoms' spin on four Mo, it has 6 S at 2.59 to 2.66 Å, where Mo had 6 S at 2.40 Å. At a charge of −1, it has 6 S at 2.61 to 2.66 Å and 2 Mo at 3.17 Å, where Mo had 6 S at 2.40 Å and 2 Mo at 3.17 Å. At a charge of −2, with one unpaired electron and 66% of the atoms' spin on four Mo and four S, it has 6 S at 2.64 to 2.67 Å and 1 Mo at 3.21 Å, where Mo had 6 S at 2.40 Å and 1 Mo at 3.17 Å.", "At a charge of −2 the defect can capture a hole from the valence-band top, which frees 1.14 eV. The atoms then move, by 1.1 amu^½ Å in mass-weighted distance, and give 0.06 eV to phonons, so the emission peaks at 1.08 eV. They relax too little within the cell for the phonons' energy to be told from noise, but by a classical estimate the band is 0.13 eV wide at half its height at 300 K. As it came, that energy is 35 meV, for a Huang–Rhys factor of 1.7, which is only for information. The two states' parabolas cross 4.9 eV up, which is the classical barrier to capture without light. Any error in HSE06's gap passes into these energies. With so little relaxation the barrier can't be told from noise either. In our tests of an earlier version of this method in GaN, emission peaks were 0.15 to 0.9 eV too low, or 4 to 26% of its gap.", "Each layer's mean position in its plane was held, since in a supercell one defect can make whole layers slide, as it couldn't in a large crystal. The spin isn't settled, since in the first supercell, with two unpaired electrons the charge of −1 lies only about 0.14 eV higher than with none. Spin–orbit coupling is left out, and could move a level in the 6p shell of Bi by half an eV or more, though hardly one in its 6s shell.", "The chemical potentials rest on energies at 0 K in r²SCAN+rVV10, by our DFT code, of the elements, the host and any competing phases, each relaxed within its symmetry and searched for lower magnetic states in small cells. Those phases were picked from lists of known and predicted crystals by earlier calculations and learned potentials' estimates, so one may have been missed. Unmeasured cells that seem to be only the host with a little of the guest weren't counted."], "on HSE06": ["Our DFT code then relaxed the perfect cell and seven of the defect's structures in HSE06, on the same lattice but without dispersion forces. The perfect cell's atoms moved by up to 0.02 Å, which gained 0.14 eV, and the defect's structures were given the same moves beforehand. The valence-band top and the gap of 1.35 eV are HSE06's by our DFT code for the crystal's own cell, whose atoms were relaxed likewise, but on a k-mesh and with its symmetry kept. That narrowed the gap by 0.13 eV.", "At each structure's end our DFT code searched for a lower electronic state, with the net spin free. The atoms were held in that search, so it can miss a state that is lower only once they have moved. For the states that count it found none more than 0.03 eV lower.", "With r²SCAN+rVV10, VASP also relaxed the states that are stable or nearly so in a larger supercell, of 114 atoms whose images lie 13.8 Å apart, and corrected them likewise. That changed their energies by −0.41 eV at 0, −0.55 eV at −1, −0.47 eV at −2 and −0.46 eV at −3. In that cell they and the perfect crystal were last relaxed with four k-points in place of one, which by itself changed their energies by up to 0.01 eV. One more state was run in that cell, but at a charge of +1, a filled level lies too near an empty one there to be sure that it holds its electrons, so its energy is less sure. HSE06 wasn't run in that cell, and its energies at those charges are given the same changes. A still larger cell might move a level by up to as much again, either way. Any other charge takes the change of the nearest one that was repeated.", "As the Fermi level rises through the gap, the defect's charge goes from 0 to −1, then −2. (0/−1) lies 0.15 eV above the valence-band top and 1.19 eV below the conduction-band bottom. (−1/−2) lies 1.05 eV above the valence-band top and 0.30 eV below the conduction-band bottom. No positive state was found to be stable in the gap (though the crossing (+1/0) lies only 0.21 eV inside the valence band).", "Counting from the valence-band top, the study from r²SCAN+rVV10's energies, in HSE06's gap of 1.48 eV on r²SCAN's structure, has (0/−1) at 0.30 eV; (−1/−2) at 1.14 eV.", "At a charge of 0, with one unpaired electron and 79% of the atoms' spin on four Mo, it has 6 S at 2.58 to 2.64 Å, where Mo had 6 S at 2.39 Å. At a charge of −1, it has 6 S at 2.59 to 2.64 Å, where Mo had 6 S at 2.39 Å. At a charge of −2, with one unpaired electron, it has 6 S at 2.62 to 2.65 Å, where Mo had 6 S at 2.39 Å.", "The defect's own relaxation in HSE06 gained 0.01 eV at +1, 0.01 eV at 0, 0.01 eV at −1, 0.01 eV at −2 and 0.01 eV at −3.", "At a charge of −2 the defect can capture a hole from the valence-band top, which frees 1.05 eV. The atoms then move, by 1.2 amu^½ Å in mass-weighted distance, and give 0.07 eV to phonons, so the emission peaks at 0.97 eV. They relax too little within the cell for the phonons' energy to be told from noise, but by a classical estimate the band is 0.15 eV wide at half its height at 300 K. As it came, that energy is 39 meV, for a Huang–Rhys factor of 1.9, which is only for information. The two states' parabolas cross 3.1 eV up, which is the classical barrier to capture without light. Any error in HSE06's gap passes into these energies. With so little relaxation the barrier can't be told from noise either. This hybrid's light, as it's calculated here, wasn't checked against measurement.", "Each layer's mean position in its plane was held, since in a supercell one defect can make whole layers slide, as it couldn't in a large crystal. Spin–orbit coupling is left out, and could move a level in the 6p shell of Bi by half an eV or more, though hardly one in its 6s shell."], "on DD-RSH-CAM": ["Our DFT code then relaxed the perfect cell and seven of the defect's structures in DD-RSH-CAM, on the same lattice but without dispersion forces. The perfect cell's atoms moved by up to 0.02 Å, which gained 0.14 eV, and the defect's structures were given the same moves beforehand. The valence-band top and the gap of 1.38 eV are DD-RSH-CAM's by our DFT code for the crystal's own cell, whose atoms were relaxed likewise, but on a k-mesh and with its symmetry kept. That narrowed the gap by 0.11 eV. DD-RSH-CAM's share of exact exchange falls from 100% at short range to 8% at long range, which is the inverse of the crystal's electronic permittivity, and is half way between at 0.3 Å. Where a band edge is made of d levels whose shell isn't full, DD-RSH-CAM's gap can be far too wide: by 1 to 3 eV in the monoxides from MnO to NiO (Liu et al., 2020, J. Phys.: Condens. Matter 32, 015502). In our tests it is 0.7 eV too wide in TiO₂, whose shell is empty, and in LiCoO₂, whose cobalt has no moment, it is 6.5 eV where HSE06 gives 4.2.", "At each structure's end our DFT code searched for a lower electronic state, with the net spin free. The atoms were held in that search, so it can miss a state that is lower only once they have moved. For the states that count it found none more than 0.03 eV lower.", "With r²SCAN+rVV10, VASP also relaxed the states that are stable or nearly so in a larger supercell, of 114 atoms whose images lie 13.8 Å apart, and corrected them likewise. That changed their energies by −0.41 eV at 0, −0.55 eV at −1, −0.47 eV at −2 and −0.46 eV at −3. In that cell they and the perfect crystal were last relaxed with four k-points in place of one, which by itself changed their energies by up to 0.01 eV. One more state was run in that cell, but at a charge of +1, a filled level lies too near an empty one there to be sure that it holds its electrons, so its energy is less sure. DD-RSH-CAM wasn't run in that cell, and its energies at those charges are given the same changes. A still larger cell might move a level by up to as much again, either way. Any other charge takes the change of the nearest one that was repeated.", "As the Fermi level rises through the gap, the defect's charge goes from 0 to −1, then −2. (0/−1) lies 0.19 eV above the valence-band top and 1.18 eV below the conduction-band bottom. (−1/−2) lies 1.07 eV above the valence-band top and 0.31 eV below the conduction-band bottom. No positive state was found to be stable in the gap (though the crossing (+1/0) lies only 0.17 eV inside the valence band).", "Counting from the valence-band top, the study from r²SCAN+rVV10's energies, in HSE06's gap of 1.5 eV, has (0/−1) at 0.30 eV; (−1/−2) at 1.14 eV. That puts (0/−1) 1.17 eV and (−1/−2) 0.34 eV below HSE06's conduction-band bottom.", "At a charge of 0, with one unpaired electron and 77% of the atoms' spin on four Mo, it has 6 S at 2.58 to 2.64 Å, where Mo had 6 S at 2.39 Å. At a charge of −1, it has 6 S at 2.59 to 2.64 Å, where Mo had 6 S at 2.39 Å. At a charge of −2, with one unpaired electron, it has 6 S at 2.62 to 2.65 Å, where Mo had 6 S at 2.39 Å.", "The defect's own relaxation in DD-RSH-CAM gained 0.01 eV at +1, 0.01 eV at 0, 0.01 eV at −1, 0.01 eV at −2 and 0.01 eV at −3.", "At a charge of −2 the defect can capture a hole from the valence-band top, which frees 1.07 eV. The atoms then move, by 1.2 amu^½ Å in mass-weighted distance, and give 0.07 eV to phonons, so the emission peaks at 1.00 eV. They relax too little within the cell for the phonons' energy to be told from noise, but by a classical estimate the band is 0.14 eV wide at half its height at 300 K. As it came, that energy is 39 meV, for a Huang–Rhys factor of 1.8, which is only for information. The two states' parabolas cross 3.5 eV up, which is the classical barrier to capture without light. Any error in DD-RSH-CAM's gap passes into these energies. With so little relaxation the barrier can't be told from noise either. This hybrid's light, as it's calculated here, wasn't checked against measurement.", "Each layer's mean position in its plane was held, since in a supercell one defect can make whole layers slide, as it couldn't in a large crystal. Spin–orbit coupling is left out, and could move a level in the 6p shell of Bi by half an eV or more, though hardly one in its 6s shell."]}, "run_times": ["HSE06 single point, with a search for lower states, in our DFT code (54 atoms): 192 s on 8 vCPUs (AMD EPYC).", "HSE06 relaxation, with a search for lower states, in our DFT code, 8 runs (54 atoms): 106 to 1,345 s each on 8 vCPUs (AMD EPYC, Intel Xeon).", "HSE06 band edges of the host in our DFT code (6 atoms): 6 s on 16 vCPUs (AMD EPYC).", "HSE06 relaxation of the host's own cell in our DFT code (6 atoms): 13 s on 8 vCPUs (AMD EPYC).", "HSE06 band edges of the host in our DFT code (6 atoms): 16 s on 8 vCPUs (Intel Xeon).", "DD-RSH-CAM single point, with a search for lower states, in our DFT code (54 atoms): 242 s on 8 vCPUs (AMD EPYC).", "DD-RSH-CAM relaxation, with a search for lower states, in our DFT code, 8 runs (54 atoms): 112 to 1,459 s each on 8 vCPUs (AMD EPYC, Intel Xeon).", "DD-RSH-CAM band edges of the host in our DFT code (6 atoms): 6 s on 16 vCPUs (AMD EPYC).", "DD-RSH-CAM relaxation of the host's own cell in our DFT code (6 atoms): 11 s on 8 vCPUs (AMD EPYC).", "DD-RSH-CAM band edges of the host in our DFT code (6 atoms): 17 s on 8 vCPUs (Intel Xeon).", "HSE06 single point, with a search for lower states, in our DFT code (54 atoms): 10 s on one H100.", "DD-RSH-CAM single point, with a search for lower states, in our DFT code (54 atoms): 12 s on one H100.", "HSE06 single point of a reference in our DFT code, 2 runs (1 to 2 atoms): 11 to 16 s each on 8 vCPUs (AMD EPYC).", "r²SCAN+rVV10 single point, with a search for lower states, in our DFT code, 4 runs (54 atoms): 63 to 513 s each on 8 vCPUs (AMD EPYC, Intel Xeon).", "r²SCAN+rVV10 single point of a reference in our DFT code, 2 runs (1 to 2 atoms): 4 to 14 s each on 8 vCPUs (AMD EPYC, Intel Xeon).", "G₀W₀ of the host in our DFT code (6 atoms): 5 s on 32 vCPUs (AMD EPYC).", "G₀W₀ of a doped supercell in our DFT code (54 atoms): 147 s on 16 vCPUs (AMD EPYC)."]}